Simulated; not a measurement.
{"formula": "ZnSnP2", "space_group": "P-4m2", "property": "surface energy and band edges", "of": {"face": "(1 1 0)", "termination": "half a plane of P, with ZnSn at 1.42 Å beneath it as cut"}, "method": {"name": "r²SCAN on a slab, with HSE06 for the band edges that are marked so", "program": "dft", "known_error": "In our tests on ten faces, ionisation energies were on average 0.4 eV off in HSE06 and 0.8 in r²SCAN, and up to 1.1 and 1.7 too low (MgO), and seven faces' affinities 0.3 and 0.4 eV off on average, and up to 0.9 and 1.2; the surface energy is untested."}, "notes": ["The band edges are the crystal's own, and leave out the face's states in the gap.", "The cut leaves half of one plane on each side, and a face that ends in a whole plane can have very different values.", "The cut breaks 6.3 Sn–P (2.52 Å) and 6.3 Zn–P (2.38 Å) bonds per nm², for the two new faces together.", "The slab is bare and stoichiometric. A learned potential (PET-OMat) chose its cut and starting positions, from which r²SCAN relaxed it, with its middle held. A reconstruction may have been missed.", "The values leave out spin–orbit coupling."], "values": {"surface_energy_J_per_m2": 0.88, "ionisation_energy_eV": 5.43, "electron_affinity_eV": 4.57, "ionisation_energy_hse06_eV": 5.68, "electron_affinity_hse06_eV": 4.39, "gap_at_face_eV": 0.54, "empty_surface_states_below_conduction_bottom_eV": 0.32, "tensile_surface_stress_averaged_over_directions_N_per_m": 1.0, "outer_atoms_move_out_from_slab_middle_A": {"P": 0.0}}, "measured": ["Measured on ZnSnP2 (chalcopyrite, I-42d): electron affinity 4.25 eV.", "Measured on ZnSnP2 (I-42d): ionisation energy 5.2 eV."], "structure": {"cell": {"a": 4.004, "c": 5.634}, "sites": [["Zn", "1a", 0, 0, 0], ["Sn", "1c", 0.5, 0.5, 0.5], ["P", "2g", 0, 0.5, 0.2269]], "relaxed_in": "r²SCAN", "starting_structure": "a calculated one from the Alexandria database", "slab": {"atoms": 64, "thickness_A": 22.6, "surface_cell": {"a": 5.66, "b": 11.27, "gamma": 90.0}}}, "ground_state": {"method": "r²SCAN", "program": "dft", "energy_above_hull_meV_per_atom": 0, "magnetic_order": "none"}, "notes_on_the_results": {"notes": ["Relaxing forms new P–P bonds of 2.23 Å.", "The remaining notes are on the crystal's structure and ground state.", "At its size, the gap in r²SCAN is typically 20 to 40% too narrow, by our tests, and can be under half the real one."]}, "run_times": {"this_property": ["The learned potential PET-OMat, first guess at the structure, which DFT may not use (4 atoms): 8 s on 4 vCPUs (Intel Xeon).", "The learned potential PET-OMat, screening and relaxations of candidate slabs, 4 runs (at most 128 atoms): from 31 s (1 face) to 3.4 min (12 faces) on 16 vCPUs (AMD EPYC), summing to 5.4 min.", "r²SCAN relaxation in a fixed cell, 9 runs (cell with vacuum): from 13 s (16 atoms, 24 k-points, 6 steps) to 48 s (64 atoms, 8 k-points, 4 steps) on 16 vCPUs (AMD EPYC), summing to 4.2 min.", "r²SCAN single point, 15 runs: from 7 s (8 atoms, 150 k-points) to 39 s (4 atoms, 2,240 k-points) on 4 vCPUs (AMD EPYC), summing to 5.5 min.", "r²SCAN single point, 12 runs (cell with vacuum): from 14 s (24 atoms, 35 k-points) to 86 s (32 atoms, 100 k-points) on 16 vCPUs (AMD EPYC), summing to 7.0 min.", "r²SCAN single point with band energies, 3 runs (cell with vacuum): from 26 s (32 atoms, 25 k-points, bands at 17 k-points) to 78 s (48 atoms, 20 k-points, bands at 29 k-points) on 16 vCPUs (AMD EPYC), summing to 3.0 min.", "r²SCAN single point with band energies (4 atoms, 245 k-points, bands at 1 k-point): 6 s on 4 vCPUs (AMD EPYC).", "HSE06 single point with band energies (4 atoms, 245 k-points, bands at 2 k-points): 12 s on 16 vCPUs (AMD EPYC).", "HSE06 single point, 4 runs (cell with vacuum): from 24 s (24 atoms, 9 k-points) to 2.1 min (48 atoms, 6 k-points) on 16 vCPUs (AMD EPYC), summing to 4.2 min.", "Together these used 6.8 vCPU-hours.", "These runs were for 6 cuts of its faces together."]}}